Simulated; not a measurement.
{"formula": "Sr3Al3NbSi2O14", "space_group": "P321", "property": "Seebeck coefficient against doping and temperature", "of": {"carriers": "holes"}, "method": {"name": "Boltzmann equation at a constant relaxation time, on HSE06's bands with spin–orbit coupling, as our own script fitted them to its levels and r²SCAN's", "program": "The DFT code and BoltzTraP2 26.3.1"}, "notes": ["BoltzTraP2 interpolated the bands from 45 k-points that symmetry leaves distinct, and misses further points near the edges by about 2 meV.", "Each mass is that of one parabolic band with as many holes and the same conductivity or Seebeck coefficient.", "While one sign of carrier conducts, the coefficient depends on how the relaxation time changes with energy, and not on its length. The second set of values has scattering in proportion to the density of states, which in doped crystals missed measurements by more, nearly always falling short, and sometimes had the wrong sign.", "Doping only moves the Fermi level in the static crystal's bands, which is crude at 10²¹ per cm³. Phonon drag and polarons are left out, and whether the crystal can be so doped or so heated isn't calculated.", "The remaining notes are on the crystal's structure and ground state.", "In a wide-gap oxide of Ti, V, Nb, Ta, Mo or W, the gap in r²SCAN is typically 0 to 15% below the measured edge of absorption, by our tests."], "caution": "Some of these results are doubtful; see the notes after them.", "structure": {"cell": {"a": 8.229, "c": 5.009}, "sites": [["Sr", "3e", 0.426, 0, 0], ["Al", "3f", 0.7421, 0, 0.5], ["Nb", "1a", 0, 0, 0], ["Si", "2d", "1/3", "2/3", 0.4708], ["O", "2d", "1/3", "2/3", 0.7897], ["O", "6g", 0.1026, 0.2231, 0.7632], ["O", "6g", 0.1649, 0.6938, 0.3412]], "relaxed_in": "r²SCAN", "starting_structure": "a calculated one from the Materials Cloud three-dimensional crystals database, as copied in the data set Massive Atomic Diversity"}, "values": {"net_doping_per_cm3": [1e+18, 1e+19, 1e+20, 1e+21], "seebeck_coefficient_microvolt_per_K": {"300 K": [751, 552, 354, 150], "600 K": [785, 586, 388, 185], "900 K": [814, 615, 417, 217]}, "seebeck_coefficient_with_scattering_by_density_of_states_microvolt_per_K": {"300 K": [725, 527, 330, 137], "600 K": [784, 586, 387, 190], "900 K": [817, 619, 420, 222]}, "seebeck_coefficient_by_axis_microvolt_per_K": {"a": {"300 K": [728, 529, 330, 129], "600 K": [774, 576, 377, 177], "900 K": [823, 625, 427, 232]}, "c": {"300 K": [753, 555, 356, 151], "600 K": [786, 587, 388, 186], "900 K": [813, 614, 416, 216]}}, "conductivity_over_relaxation_time_1e18_per_ohm_m_s": {"300 K": [0.0076, 0.076, 0.75, 6.8], "600 K": [0.0049, 0.049, 0.48, 4.4], "900 K": [0.0036, 0.036, 0.35, 3.3]}, "conductivity_over_relaxation_time_by_axis_1e18_per_ohm_m_s": {"a": {"300 K": [0.001, 0.01, 0.099, 0.81], "600 K": [0.00057, 0.0057, 0.056, 0.49], "900 K": [0.00041, 0.0041, 0.041, 0.37]}, "c": {"300 K": [0.021, 0.21, 2.0, 19], "600 K": [0.014, 0.14, 1.3, 12], "900 K": [0.0099, 0.099, 0.98, 9.1]}}, "fermi_level_below_the_valence_band_top_eV": {"300 K": [-0.17, -0.11, -0.05, 0.02], "600 K": [-0.39, -0.28, -0.16, -0.03], "900 K": [-0.63, -0.45, -0.27, -0.08]}, "conductivity_mass_in_electron_masses": {"300 K": [3.7, 3.7, 3.8, 4.2], "600 K": [5.8, 5.8, 5.8, 6.4], "900 K": [7.9, 7.9, 8.0, 8.6]}, "seebeck_mass_in_electron_masses": {"300 K": [7.3, 7.3, 7.2, 6.1], "600 K": [4.8, 4.8, 4.7, 4.2], "900 K": [4.0, 4.0, 3.9, 3.7]}, "highest_power_factor_over_relaxation_time_1e10_W_per_m_K2_s": {"300 K": 16, "600 K": 15, "900 K": 15}, "doping_at_that_power_factor_per_cm3": {"300 K": 6e+20, "600 K": 9e+20, "900 K": 1e+21}, "seebeck_coefficient_at_that_power_factor_microvolt_per_K": {"300 K": 192, "600 K": 199, "900 K": 217}, "gap_of_these_bands_eV": 5.64}, "ground_state": {"method": "r²SCAN", "program": "dft", "energy_above_hull_meV_per_atom": 0, "magnetic_order": "none"}, "notes_on_the_results": {"notes": ["The bands are r²SCAN's, corrected by a fit to HSE06's own levels at 36 k-points. Near the edges the fit misses a point that is left out of it by about 1 meV, on average.", "The bands have a gap of 5.64 eV, against a gap of 4.51 eV in r²SCAN with spin–orbit coupling.", "Within 0.3 eV of their top, the valence bands have maxima at a point near k = (0, 0, 0.32) (2 valleys), at K (one valley, 0.01 eV lower), at A (one valley, 0.15 eV lower) and at a point near k = (0, 0.13, 0.15) (2 valleys, 0.16 eV lower). Here k is in the reciprocal axes of the conventional cell. Valleys with a barrier of under 15 meV between them count as one.", "The values without an axis are for grains of all orientations side by side. It can conduct under 5% as well in the plane of a and b as it does at best, so the coefficient there is of little use.", "The highest power factor is sought among the dopings of 10¹⁷ to 10²¹ per cm³ that give the coefficient the carriers' own sign, and leave the Fermi level within 0.5 eV of the gap. At 900 K it is still rising at one of those limits."], "on_the_method": {"known_error": "In our only tests with gaps over 1 eV in r²SCAN, on three oxides and TiCoSb, whose gaps reach 2.2 eV, it fell short of all 14 measured coefficients, typically by a third."}}, "run_times": {"this_property": ["r²SCAN+SOC single point with band energies, 3 runs (23 atoms, 36 k-points): from 22 s (bands at 6 k-points) to 78 s (bands at 58 k-points) on 16 vCPUs (AMD EPYC), summing to 2.3 min.", "Gaussian-process model of a hybrid's correction to the bands, 3 runs: 2 s each on 4 vCPUs (AMD EPYC), summing to 6 s.", "HSE06+SOC single point with band energies, 2 runs (23 atoms, 16 k-points, light settings): 6.9 min (bands at 12 k-points) and 7.6 min (bands at 18 k-points) on 16 vCPUs (AMD EPYC).", "BoltzTraP2, band interpolation and Boltzmann transport (23 atoms, 34 bands, 45 irreducible k-points): 9 s on 4 vCPUs (AMD EPYC).", "BoltzTraP2, band interpolation and search for valleys (23 atoms, 34 bands, 45 irreducible k-points): 3 s on 4 vCPUs (AMD EPYC).", "Together these used 4.5 vCPU-hours."]}}